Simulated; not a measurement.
{"formula": "Mg2CoRuP2", "space_group": "Ibam", "property": "electric field gradients and quadrupole couplings", "method": {"name": "r²SCAN", "program": "dft", "known_error": "In our tests on 74 crystals, none a known magnet or with a U, 83 quadrupole couplings lay typically 10% from the measured ones, but small ones can be far off, and in four salts with nearly degenerate d orbitals Fe's Mössbauer splittings were mostly 1.6 to 3 times too large."}, "notes": ["The gradients are for atoms at rest. Vzz is the tensor's principal value of largest size. A coupling is the size of eQVzz/h, for the isotope's tabulated quadrupole moment Q (Stone, IAEA, INDC(NDS)-0833, 2021).", "The gradients are those of the magnetic state, whose order, uneven filling of the orbitals or slight distortion can give a site a gradient or an asymmetry that the structure's symmetry forbids. Where it makes a site's atoms differ, the largest is given. An NQR line leaves out the hyperfine field of that order, which would split it.", "The remaining notes are on the crystal's structure and ground state.", "r²SCAN puts the magnetic metals Cr, Fe and Co too low in energy beside many of their compounds, so one that has been made can seem unstable, most of all where that element is among its competing phases.", "r²SCAN can give a metal moments that are too large, or that the real one lacks, and can choose the wrong order."], "caution": "Some of these results are doubtful; see the notes after them.", "structure": {"cell": {"a": 5.448, "b": 11.648, "c": 5.57}, "sites": [["Mg", "8j", 0.2427, 0.1661, 0], ["Co", "4a", 0, 0, 0.25], ["Ru", "4b", 0.5, 0, 0.25], ["P", "8j", 0.2373, 0.891, 0]], "relaxed_in": "r²SCAN", "starting_structure": "a calculated one from the Alexandria database"}, "values": {"sites": {"Mg": {"Vzz_1e21_V_per_m2": -1.64, "asymmetry": 0.12, "isotope": "25Mg", "quadrupole_coupling_size_MHz": 7.9, "highest_NQR_line_MHz": 2.36}, "Co": {"Vzz_1e21_V_per_m2": -1.92, "asymmetry": 0.69, "Vzz_axis": "along b", "isotope": "59Co", "quadrupole_coupling_size_MHz": 19.5, "highest_NQR_line_MHz": 3.97}, "Ru": {"Vzz_1e21_V_per_m2": -3.58, "asymmetry": 0.69, "isotope": "101Ru", "quadrupole_coupling_size_MHz": 39.8, "highest_NQR_line_MHz": 11.1}, "P": {"Vzz_1e21_V_per_m2": -3.11, "asymmetry": 0.09}}}, "ground_state": {"method": "r²SCAN", "program": "dft", "energy_above_hull_meV_per_atom": 81, "magnetic_order": "antiferromagnetic", "kind_of_order_is_decided_in_this_method": false}, "notes_on_the_results": {"notes": ["By Löwdin's projections, Co's d orbitals hold 8.09 electrons, and dxy + dx²−y² − (dxz + dyz)/2 − dz² is −0.14, with z along the axis of Vzz. These counts move charge from anions to cations, so they compare only between sites with like neighbours, and to about 0.03 electron. A positive imbalance makes Vzz more positive, but uneven p orbitals, which aren't counted, often outweigh it.", "At Mg, Ru and P, a coarser mesh of k-points may change the gradient by up to a quarter, or by 0.04 × 10²¹ V/m² where it is small.", "The remaining notes are on the crystal's structure and ground state.", "The magnetic order is undecided, since the lowest states are too close to rank with confidence."]}, "run_times": {"this_property": ["r²SCAN single point with electric field gradients, 2 runs (24 atoms, spin-polarised): 59 s (252 k-points) and 2.7 min (512 k-points) on 16 vCPUs.", "r²SCAN single point (24 atoms, 294 k-points, spin-polarised): 1.9 min on 16 vCPUs (AMD EPYC).", "Together these used 90 vCPU-minutes."]}}